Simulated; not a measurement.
{"formula": "Ba2CeThN4", "space_group": "P2/m", "property": "refractive index and optical absorption", "method": {"name": "r²SCAN by independent particles, moved to HSE06's gap, without excitons, local fields, phonons or spin–orbit coupling", "program": "dft", "known_error": "In our tests on 54 crystals with direct gaps over 1.2 eV, it missed the refractive index measured below the gap by 3% on average, while Abbe numbers were about a quarter too high, and absorption near the edge was often only half the measured."}, "notes": ["The onsets share the error of HSE06's gap. In our three tests on gaps that end in an empty f level, HSE06 without spin–orbit coupling lay 0 to 1.1 eV above the measured optical gap.", "Coordinates of k are in the reciprocal axes of the conventional cell.", "The remaining notes are on the crystal's structure and ground state.", "With spin–orbit coupling a gap in r²SCAN is usually too narrow, so it needn't be nearer the real one than the gap without."], "caution": "Some of these results are doubtful; see the notes after them.", "values": {"refractive_index_at_long_wavelengths": 2.82, "electronic_permittivity": 7.93, "refractive_index_at_589_nm": 2.98, "refractive_index_at_589_nm_by_polarisation": {"nearly perpendicular to the ab plane": 2.82, "along b": 3.05, "at 8° from a": 3.06}, "birefringence_at_long_wavelengths": 0.095, "birefringence_at_589_nm": 0.241, "abbe_number": null, "onset_of_direct_absorption_at_1_per_μm_eV": 1.29, "onset_above_band_gap_eV": 0.35, "onset_of_direct_absorption_at_10_per_μm_eV": 1.89, "direct_absorption_at_589_nm_per_μm": 12, "efficiency_of_an_ideal_solar_cell_0.5_μm_thick_by_direct_absorption_percent": 23.3}, "structure": {"cell": {"a": 6.464, "b": 3.736, "c": 6.756, "beta": 108.59}, "sites": [["Ba", "1a", 0, 0, 0], ["Ba", "1e", 0.5, 0.5, 0], ["Ce", "1f", 0, 0.5, 0.5], ["Th", "1g", 0.5, 0, 0.5], ["N", "2m", 0.2283, 0, 0.693], ["N", "2n", 0.2654, 0.5, 0.3057]], "relaxed_in": "r²SCAN", "starting_structure": "a calculated one from the Alexandria database"}, "ground_state": {"method": "r²SCAN", "program": "dft", "energy_above_hull_meV_per_atom": 36, "magnetic_order": "none"}, "notes_on_the_results": {"notes": ["Every transition is moved up by 0.63 eV, which makes the least direct gap 0.94 eV, as in HSE06. That is also its band gap.", "The transition across r²SCAN's least direct gap, at the zone-boundary point k = (0.5, 0.5, −0.5), is weak: its Kane energy 2|p|²/m is 0.02 eV, as a mean over polarisations. That is summed over the 2 transitions within about 0.03 eV of the lowest. No transition at that point up to 3.0 eV higher has a mean Kane energy of 1 eV.", "Direct absorption that is under 1 per μm, but can still matter in a thick piece, begins at the least direct gap of 0.94 eV.", "Some polarisation reaches 1 per μm at 1.21 eV, and at 1.43 eV all of them do, a spread of 0.23 eV. The first polarisation lies at 5° from a and the last perpendicular to the ab plane, 83° apart.", "Up to 8 eV, the mean ε₂, smoothed by 0.1 eV, has peaks of 5.2 at 2.7 eV, 5.0 at 4.4 eV and 5.8 at 6.7 eV.", "Light of 589 nm lies above the direct gap, so the index there is the real part of a complex one, which we haven't tested and which can change fast with the wavelength. The mean index rises by 0.0305 from 656 to 486 nm, for an Abbe number of 64.9, which doesn't count, since the crystal absorbs at or near those wavelengths.", "Sunlight (AM1.5G) offers 51.5 mA/cm² above the band gap of 0.94 eV, of which a film 500 nm thick on a mirror, with no reflection at its front, absorbs 39.2. With only the radiative loss of a perfect absorber with that gap, a film's efficiency would be 23.3%. That is as uncertain as the absorption near the edge.", "The shift exceeds the gap that it corrects, so the strength of the absorption near the edge is uncertain. r²SCAN misplaces the f levels of Ce, so the transitions from or to them are unreliable.", "Spin–orbit coupling, which is left out, narrows the least direct gap by 0.32 eV, and may move the onsets by as much. A solar cell's efficiency could be far from this one.", "The remaining notes are on the crystal's structure and ground state.", "In r²SCAN, a gap as narrow as this crystal's is often half the real one, or less."]}, "run_times": {"this_property": ["HSE06 single point with band energies (8 atoms, 96 k-points, bands at 1 k-point): 85 s on 16 vCPUs (Intel Xeon).", "HSE06 single point (8 atoms, 96 k-points): 57 s on 16 vCPUs (Intel Xeon).", "r²SCAN single point with independent-particle optics (8 atoms, 240 k-points, 120-point k-mesh for the optics, 97 bands, k·p interpolation between the k-points): 73 s on 4 vCPUs (Intel Xeon).", "r²SCAN single point with independent-particle optics (8 atoms, 240 k-points, 1 k-point for the optics, 45 empty bands): 54 s on 4 vCPUs (Intel Xeon).", "Together these used 46 vCPU-minutes."]}}